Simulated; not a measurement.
{"formula": "Pt2Ga", "space_group": "Pmma", "property": "optical response and colour of a metal", "method": {"name": "r²SCAN", "program": "dft", "known_error": "In our tests on 21 metals, its reflectance near 633 nm missed the measured one by 4 percentage points in the median, but by 19 to 28 in copper, TiN and AuAl₂, and in an earlier test by 38 in VN."}, "notes": ["The spectrum is that of independent particles, without local fields or spin–orbit coupling. The free electrons' damping isn't calculated, but taken as 0.1 eV. The transitions between bands are smeared by 0.1 eV, and their lifetimes, which would smooth peaks and dips, are left out.", "A reflectance is a flat surface's at normal incidence, and the colour is that of its mirror reflection in daylight. They and ε are means over polarisations. The film is free-standing and has that mean ε, and the sunlight is AM1.5G. The sphere is far smaller than the wavelength, and a value for a range is a mean over photon energy.", "The lowest plasmon is taken as the first energy at which ε₁ rises through zero with an ε₂ under 2, or under 5 if that zero is sharp. The strongest peak of energy loss can lie far higher. Over 8 eV ε₁ often grazes zero, so the plasmon can be many eV wide, and another zero could have counted. Its energy hasn't been tested against measurement."], "structure": {"cell": {"a": 16.548, "b": 3.922, "c": 5.519}, "sites": [["Pt", "2a", 0, 0, 0], ["Pt", "2f", 0.25, 0.5, 0.2354], ["Pt", "4i", 0.155, 0, 0.4483], ["Pt", "4i", 0.1682, 0, 0.9417], ["Pt", "4j", 0.0687, 0.5, 0.7049], ["Ga", "2c", 0, 0, 0.5], ["Ga", "2f", 0.25, 0.5, 0.7065], ["Ga", "4j", 0.0933, 0.5, 0.1829]], "relaxed_in": "r²SCAN", "starting_structure": "a measured one from the Crystallography Open Database"}, "values": {"unscreened_plasma_energy_of_free_electrons_eV": 1.9, "least_unscreened_plasma_energy_over_polarisations_eV": 1.62, "polarisation_of_plasmon_and_onset": "along b", "lowest_plasmon_eV": 21.43, "interband_onset_eV": null, "reflectance_percent": {"450 nm": 58, "550 nm": 61, "633 nm": 64, "650 nm": 65}, "permittivity_at_633_nm": {"ε1": -3.8, "ε2": 36}, "interband_ε2": {"0.5 eV": 37, "0.75 eV": 32, "1 eV": 36, "1.25 eV": 41, "1.5 eV": 45, "2 eV": 34, "3 eV": 16, "5 eV": 8.1}, "plasmonic_quality_−ε1/ε2_at_633_nm": 0.11, "colour_CIELAB": {"L*": 83, "a*": 1, "b*": 4, "C*": 4}, "sunlight_absorbed_by_an_opaque_piece_percent": 39, "daylight_through_a_10_nm_film_percent": 15, "width_of_hyperbolic_range_eV": 0.0, "absorption_of_a_small_sphere_in_water_um2_per_um3": {"400 to 700 nm": 12, "700 to 1350 nm": 2.4}, "mean_interband_ε2_from_800_to_2500_nm": 38}, "ground_state": {"method": "r²SCAN", "program": "dft", "energy_above_hull_meV_per_atom": 0, "magnetic_order": "none"}, "notes_on_the_results": {"notes": ["The free electrons' plasma energy is 1.90 eV (1.9 along a, 2.1 along b and 1.6 along c). The plasmon is given for light polarised along b, where the crystal conducts best. That polarisation's ε₁ first rises through zero at 0.29 eV, but with an ε₂ of 66 that is too damped to count as a plasmon. The lowest zero that is sharp, or has little loss, is the plasmon at 21.43 eV.", "Up to 8 eV, the mean ε₂ of the transitions between bands has a local peak of 47 at 1.6 eV. For light polarised along b, the ε₂ of the transitions between bands is already over 1 at 0.3 eV, the lowest energy that is looked at, so no onset is given. A clear window, in which it stays under 1 just above the plasmon, is looked for only where the plasmon lies under 5 eV.", "At 633 nm, depending on the polarisation, it reflects 62% along a, 68% along b and 63% along c, a contrast of 6 points.", "The absorption of a small sphere of it in water has no strong, clear peak between 0.5 and 5 eV, but rises to 54 μm² per μm³ by 5 eV. The sphere's plasmon needs ε₁ near −3.5 and a small ε₂.", "From 4.51 eV to 4.82 eV, ε₁ is negative for one polarisation and positive for another, and that is the widest of several such stretches. But to count as hyperbolic it has to be larger in size than ε₂ in both, and no such range is 0.05 eV wide. Within that stretch it comes nearest at 4.64 eV, where ε is 0.32 + 8.3i along a, 0.01 + 8.7i along b and −0.29 + 7.9i along c.", "The remaining notes are on the crystal's structure and ground state.", "Spin–orbit coupling takes the ground state's density of states at the Fermi level from 0.15 to 0.19 per eV per atom."]}, "run_times": {"this_property": ["r²SCAN single point with independent-particle optics (24 atoms, 168 k-points, 189 empty bands): 3.9 h on 16 vCPUs (AMD EPYC)."]}}